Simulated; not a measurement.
{"material": "amorphous Sn₃₉In₃₈Hf₂₃ oxide", "family": "amorphous oxide semiconductors", "design": {"base": "In", "second": "Sn", "second_percent": 39, "third": "Hf", "third_percent": 23, "fourth": null, "fourth_percent": 0}, "nominal_atomic_percent": {"Hf": 8.19, "In": 13.52, "O": 64.41, "Sn": 13.88}, "method": "One cell of this glass, which learned potentials quenched from the melt and DFT then relaxed. One cell's values scatter about the glass's. Springs kept the hot anions from pairing. So fast a quench leaves more disorder than a real glass has, and the composition may really crystallise or unmix. VASP then calculated the cells in r²SCAN+rVV10 at one k-point, without spin. A cell counts as relaxed if no force is over 0.15 eV/Å. A learned potential proposes how the ions follow a strain or a field, and directions in which it slides are pinned. That can leave one cell's modulus a fifth too high. The moduli are Voigt's averages, an upper bound. Neighbours are counted within 1.32 times the cation's usual distance to its three nearest anions, and their means are over the cations. The mean bond length averages each kind of bond's median. The formation energy is from the elements' crystals and molecules, whose runs had their own cutoff and k-meshes, with no correction. The electrons' responses are plain r²SCAN's. ε∞ is from our DFT code, by perturbation theory on a 3×3×3 mesh, with the cells as VASP had relaxed them. The ions' part of κ is VASP's, with Born charges from a finite field at one k-point. The spectrum is VASP's, of independent electrons on a 3×3×3 mesh, with the empty bands raised by HSE06's shift. Tauc's line is fitted where α is 30,000 to 200,000 per cm, and no gap is given where it ends well below the cells' lowest transitions. The index is at 633 nm, from our DFT code's ε∞, with that spectrum's dispersion.", "check_against_measurements": {"summary": "Against measurements on dense films and bulk glasses of oxides and oxynitrides, this method's mean error, and its root-mean-square error in a change, were: density 1% low and 5% (45 cases); Young's modulus 18% low and 21% (29 cases); index 1% high and 3% (34 cases); dielectric constant κ 3% low and 37% (76 cases); Tauc gap 13% low and 23% (31 cases, and 1 with no value). Over amorphous materials of all sorts, they were 1% high and 2% for 50 bond lengths, and 1% high and 13% for 53 coordination numbers. No formation energy or thermal conductivity was compared. Those cases had ε∞ from VASP's finite field at one k-point, so the index and κ with our DFT code's ε∞ haven't been compared with measurements.", "properties": {"density": {"bar": "met", "least_change_taken_as_resolved": "12%"}, "Young's modulus": {"bar": "missed, with an error in a change of 21% (23% among films), against a bar of 11% and 64% for predicting no change", "least_change_taken_as_resolved": "26%"}, "refractive index": {"bar": "missed, with an error in a change of 4.1% among films, against a bar of 3.5% and 19% for predicting no change", "least_change_taken_as_resolved": "7%"}, "dielectric constant κ": {"bar": "missed, with an error in a change of 37% (45% among films), against a bar of 15% and 90% for predicting no change", "least_change_taken_as_resolved": "57%"}, "mean bond length": {"bar": "missed, with an error in a change of 2.7% among films, against a bar of 2% and 22% for predicting no change", "least_change_taken_as_resolved": "4%"}, "mean coordination number": {"bar": "missed, with an error in a change of 13% (15% among films), against a bar of 10% and 69% for predicting no change", "least_change_taken_as_resolved": "17%"}}}, "atoms_in_the_cell": {"Hf": 8, "In": 14, "O": 65, "Sn": 14}, "density_g_per_cm3": 7.296, "youngs_modulus_gpa": 121.503, "mean_coordination": 5.944, "mean_bond_length_angstrom": 2.11, "formation_energy_ev_per_atom": -2.235, "static_dielectric_constant": 15.871, "refractive_index": 2.111, "bulk_modulus_gpa": 125.8, "shear_modulus_gpa": 45.37, "electronic_dielectric_constant": 4.279, "hse06_gap_between_levels_at_gamma_ev": 2.681, "failures": [], "structure_from_the_learned_potential": {"cubic_cell_side_angstrom": 10.94, "positions_angstrom": {"Hf": [[5.299, 6.054, 0.793], [8.179, 2.172, 8.882], [2.38, 4.711, 0.308], [7.026, 7.979, 8.482], [4.976, 2.807, 9.491], [2.974, 3.825, 6.199], [7.026, 3.283, 1.202], [1.139, 0.483, 7.306]], "In": [[3.286, 6.851, 8.553], [0.226, 6.382, 6.428], [6.738, 10.685, 6.139], [1.856, 1.236, 10.268], [6.764, 10.869, 10.826], [2.591, 6.459, 3.385], [6.921, 0.602, 3.218], [6.036, 2.938, 6.246], [8.243, 7.773, 0.877], [7.897, 5.192, 8.963], [0.131, 3.879, 8.384], [10.064, 0.835, 1.663], [3.882, 0.586, 2.004], [5.307, 6.533, 5.96]], "O": [[4.343, 7.298, 4.208], [10.75, 0.689, 10.685], [6.724, 3.495, 8.334], [10.136, 3.832, 4.339], [6.84, 9.434, 4.135], [2.376, 4.302, 4.182], [4.384, 3.094, 7.58], [1.159, 4.514, 6.738], [0.85, 2.009, 8.582], [6.8, 2.008, 10.465], [7.563, 1.508, 6.909], [6.956, 6.528, 4.559], [9.023, 8.227, 9.197], [8.712, 3.757, 10.37], [3.918, 5.667, 10.188], [4.843, 0.786, 9.661], [8.071, 1.525, 1.782], [0.381, 8.888, 10.571], [7.607, 3.65, 5.004], [3.344, 8.603, 9.688], [3.085, 3.008, 10.202], [10.496, 9.999, 2.745], [6.092, 9.443, 9.468], [2.561, 10.69, 0.699], [8.562, 9.799, 0.527], [8.453, 4.638, 2.069], [2.537, 3.084, 1.749], [0.606, 4.377, 10.309], [9.951, 5.753, 8.411], [6.485, 7.411, 1.871], [9.321, 6.383, 5.493], [4.968, 8.002, 7.66], [5.854, 4.249, 10.794], [10.688, 1.365, 6.034], [9.297, 3.251, 7.527], [1.644, 10.429, 5.46], [9.076, 7.322, 2.995], [8.26, 0.238, 9.188], [3.96, 10.066, 3.613], [10.044, 9.0, 5.062], [3.375, 1.74, 3.671], [1.624, 8.059, 2.298], [1.674, 6.69, 10.726], [5.422, 2.16, 2.042], [5.735, 1.148, 4.899], [5.792, 10.398, 1.736], [2.578, 1.826, 6.232], [1.01, 6.974, 4.6], [4.092, 7.941, 1.314], [0.794, 5.139, 2.011], [5.894, 4.643, 2.331], [7.604, 8.916, 6.705], [4.679, 10.589, 6.731], [10.708, 10.224, 7.967], [3.601, 5.399, 1.89], [3.62, 5.696, 6.841], [1.229, 7.244, 8.019], [2.512, 10.903, 8.64], [10.609, 2.848, 1.499], [6.929, 6.72, 10.245], [4.741, 4.04, 4.983], [0.519, 1.365, 3.323], [8.702, 0.742, 4.495], [9.73, 6.483, 0.246], [6.922, 6.244, 7.452]], "Sn": [[10.1, 4.605, 0.801], [9.854, 10.065, 9.733], [10.736, 10.908, 4.571], [8.495, 5.204, 4.022], [4.303, 10.014, 8.649], [9.125, 2.472, 5.611], [4.194, 3.577, 3.028], [0.892, 3.33, 3.078], [5.224, 8.629, 2.91], [2.302, 8.589, 0.458], [3.543, 0.395, 5.154], [10.905, 7.128, 9.622], [10.889, 8.11, 3.33], [8.22, 8.073, 4.952]]}}, "structure_relaxed_by_dft": {"cubic_cell_side_angstrom": 10.93, "positions_angstrom": {"Hf": [[5.313, 6.063, 0.782], [8.188, 2.163, 8.863], [2.382, 4.716, 0.301], [7.003, 7.974, 8.486], [4.976, 2.823, 9.475], [2.965, 3.828, 6.189], [7.036, 3.28, 1.188], [1.148, 0.474, 7.302]], "In": [[3.274, 6.86, 8.546], [0.222, 6.377, 6.426], [6.708, 10.663, 6.149], [1.837, 1.265, 10.279], [6.774, 10.872, 10.837], [2.598, 6.446, 3.388], [6.909, 0.6, 3.218], [6.031, 2.938, 6.235], [8.252, 7.777, 0.879], [7.878, 5.179, 8.963], [0.123, 3.878, 8.376], [10.035, 0.814, 1.667], [3.876, 0.604, 1.986], [5.3, 6.514, 5.955]], "O": [[4.342, 7.3, 4.21], [10.735, 0.694, 10.679], [6.716, 3.479, 8.314], [10.128, 3.83, 4.333], [6.831, 9.422, 4.143], [2.376, 4.294, 4.179], [4.375, 3.091, 7.565], [1.157, 4.509, 6.728], [0.832, 2.006, 8.568], [6.797, 2.01, 10.435], [7.564, 1.491, 6.895], [6.947, 6.519, 4.557], [9.005, 8.218, 9.21], [8.709, 3.736, 10.362], [3.925, 5.672, 10.178], [4.832, 0.805, 9.667], [8.04, 1.503, 1.75], [0.37, 8.875, 10.581], [7.596, 3.638, 4.986], [3.332, 8.607, 9.681], [3.078, 3.031, 10.172], [10.511, 9.978, 2.737], [6.085, 9.446, 9.479], [2.547, 10.682, 0.702], [8.572, 9.805, 0.546], [8.45, 4.62, 2.066], [2.532, 3.063, 1.728], [0.608, 4.355, 10.307], [9.932, 5.743, 8.407], [6.484, 7.42, 1.863], [9.308, 6.366, 5.497], [4.97, 8.003, 7.659], [5.879, 4.257, 10.765], [10.666, 1.344, 6.046], [9.281, 3.258, 7.502], [1.651, 10.414, 5.453], [9.073, 7.308, 2.991], [8.261, 0.23, 9.173], [3.947, 10.067, 3.601], [10.033, 8.991, 5.06], [3.381, 1.755, 3.664], [1.622, 8.035, 2.294], [1.669, 6.68, 10.702], [5.425, 2.167, 2.026], [5.724, 1.147, 4.894], [5.783, 10.388, 1.74], [2.568, 1.826, 6.224], [1.015, 6.963, 4.604], [4.085, 7.926, 1.311], [0.799, 5.129, 2.011], [5.905, 4.645, 2.318], [7.603, 8.901, 6.71], [4.66, 10.586, 6.736], [10.714, 10.185, 7.959], [3.603, 5.379, 1.888], [3.607, 5.694, 6.842], [1.218, 7.246, 8.012], [2.511, 10.914, 8.658], [10.584, 2.827, 1.514], [6.916, 6.718, 10.244], [4.743, 4.062, 4.977], [0.541, 1.351, 3.331], [8.711, 0.759, 4.444], [9.718, 6.464, 0.249], [6.897, 6.235, 7.456]], "Sn": [[10.098, 4.589, 0.803], [9.853, 10.055, 9.723], [10.731, 10.891, 4.57], [8.48, 5.197, 4.017], [4.297, 10.024, 8.663], [9.122, 2.465, 5.594], [4.206, 3.586, 3.021], [0.898, 3.313, 3.075], [5.216, 8.629, 2.904], [2.293, 8.59, 0.461], [3.539, 0.401, 5.141], [10.883, 7.122, 9.615], [10.885, 8.093, 3.333], [8.212, 8.061, 4.958]]}}, "run_times": ["r²SCAN response to a field in our DFT code, 4 runs (101 to 104 atoms): 34 to 42 s each on one H100."]}